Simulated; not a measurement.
{"formula": "Sr2ZnTe2F2", "space_group": "P-4m2", "property": "Seebeck coefficient against doping and temperature", "of": {"carriers": "electrons"}, "method": {"name": "Boltzmann equation at a constant relaxation time, on r²SCAN's bands with spin–orbit coupling", "program": "The DFT code and BoltzTraP2 26.3.1", "known_error": "In our only tests with gaps over 1 eV in r²SCAN, on three oxides and TiCoSb, whose gaps reach 2.2 eV, it fell short of all 14 measured coefficients, typically by a third. Our checks add no k-points between the lines that a note describes, so a value can occasionally be off by several times what they show, above all where many bands cross near an edge, as in a supercell."}, "notes": ["Each mass is that of one parabolic band with as many electrons and the same conductivity or Seebeck coefficient.", "The values without an axis are for grains of all orientations side by side.", "While one sign of carrier conducts, the coefficient depends on how the relaxation time changes with energy, and not on its length. The second set of values has scattering in proportion to the density of states, which in doped crystals missed measurements by more, nearly always falling short, and sometimes had the wrong sign.", "Doping only moves the Fermi level in the static crystal's bands, which is crude at 10²¹ per cm³. Phonon drag and polarons are left out, and whether the crystal can be so doped or so heated isn't calculated.", "The remaining notes are on the crystal's structure and ground state.", "The gap in r²SCAN is typically 20 to 30% too narrow, by our tests.", "With spin–orbit coupling a gap in r²SCAN is usually too narrow, so it needn't be nearer the real one than the gap without."], "structure": {"cell": {"a": 4.24, "c": 9.348}, "sites": [["Sr", "2g", 0, 0.5, 0.3569], ["Zn", "1a", 0, 0, 0], ["Te", "2g", 0, 0.5, 0.8273], ["F", "1c", 0.5, 0.5, 0.5], ["F", "1d", 0, 0, 0.5]], "relaxed_in": "r²SCAN", "starting_structure": "a calculated one from the Open Quantum Materials Database"}, "values": {"net_doping_per_cm3": [1e+18, 1e+19, 1e+20, 1e+21], "seebeck_coefficient_microvolt_per_K": {"300 K": [-335, -154, -53, -68], "600 K": [-443, -254, -131, -113], "900 K": [-558, -366, -218, -145]}, "seebeck_coefficient_with_scattering_by_density_of_states_microvolt_per_K": {"300 K": [-285, -107, -10, 38], "600 K": [-372, -181, -33, 53], "900 K": [-443, -248, -78, 28]}, "seebeck_coefficient_by_axis_microvolt_per_K": {"a": {"300 K": [-335, -153, -53, -73], "600 K": [-444, -256, -136, -121], "900 K": [-565, -373, -228, -153]}, "c": {"300 K": [-335, -154, -49, -26], "600 K": [-436, -246, -104, -43], "900 K": [-519, -326, -162, -62]}}, "conductivity_over_relaxation_time_1e18_per_ohm_m_s": {"300 K": [0.097, 0.94, 7.2, 33], "600 K": [0.084, 0.81, 6.2, 33], "900 K": [0.062, 0.6, 5.0, 31]}, "conductivity_over_relaxation_time_by_axis_1e18_per_ohm_m_s": {"a": {"300 K": [0.12, 1.2, 8.9, 45], "600 K": [0.1, 1.0, 7.8, 44], "900 K": [0.078, 0.76, 6.4, 43]}, "c": {"300 K": [0.052, 0.5, 3.8, 10], "600 K": [0.044, 0.42, 3.1, 9.2], "900 K": [0.03, 0.29, 2.2, 7.8]}}, "fermi_level_above_the_conduction_band_bottom_eV": {"300 K": [-0.04, 0.04, 0.22, 0.41], "600 K": [-0.13, 0.0, 0.18, 0.39], "900 K": [-0.28, -0.09, 0.11, 0.36]}, "conductivity_mass_in_electron_masses": {"300 K": [0.29, 0.3, 0.39, 0.85], "600 K": [0.34, 0.35, 0.45, 0.86], "900 K": [0.46, 0.47, 0.56, 0.91]}, "seebeck_mass_in_electron_masses": {"300 K": [0.29, 0.29, 0.38, 2.3], "600 K": [0.34, 0.35, 0.54, 2.1], "900 K": [0.55, 0.57, 0.81, 1.9]}, "highest_power_factor_over_relaxation_time_1e10_W_per_m_K2_s": {"300 K": 15, "600 K": 42, "900 K": 66}, "doping_at_that_power_factor_per_cm3": {"300 K": 1e+21, "600 K": 1e+21, "900 K": 1e+21}, "seebeck_coefficient_at_that_power_factor_microvolt_per_K": {"300 K": -68, "600 K": -113, "900 K": -145}, "with_a_coefficient_of_at_least_100_microvolt_per_K": {"highest_power_factor_over_relaxation_time_1e10_W_per_m_K2_s": {"300 K": 2.2}, "doping_at_that_power_factor_per_cm3": {"300 K": 1e+19}, "seebeck_coefficient_at_that_power_factor_microvolt_per_K": {"300 K": -134}}, "gap_of_these_bands_eV": 2.07}, "ground_state": {"method": "r²SCAN", "program": "dft", "energy_above_hull_meV_per_atom": 26, "magnetic_order": "none"}, "notes_on_the_results": {"notes": ["The bands have a gap of 2.07 eV, against a gap of 2.28 eV without spin–orbit coupling.", "Within 0.3 eV of their bottom, the conduction bands have minima at Γ (one valley).", "The sums count the calculated bands' states within 1.2 eV of the band edges, with BoltzTraP2's limit on the Fermi function's argument (fd._FD_XMAX) set to 60. For the second set, our script finds the mean squared velocity at each energy in bins of 0.005 meV, on up to eight randomly shifted k-meshes.", "BoltzTraP2 interpolated the bands from 857 k-points that symmetry leaves distinct, and misses further points near the edges by about 1 meV. The crystal's lattice planes lie up to 9.3 Å apart, so each k-point near a band edge was put on a line of 16 across the zone, at right angles to those planes. As a check, the sums were repeated with lines of half as many, and with a Fourier series that is smoother from one line to the next, each time with other random shifts. That changes the given tables of Seebeck coefficients and conductivities by 1% or less, with a coefficient's size taken as at least 86 μV/K and at most 500.", "The highest power factor is sought among the dopings of 10¹⁷ to 10²¹ per cm³ that give the coefficient the carriers' own sign, and leave the Fermi level within 0.5 eV of the gap. At 300, 600 and 900 K it is still rising at one of those limits. At 300 K its coefficient is under 100 μV/K in size, so the carriers' own conduction of heat would leave a poor thermoelectric."]}, "run_times": {"this_property": ["r²SCAN+SOC single point with band energies, 3 runs (7 atoms, 64 k-points): from 13 s (bands at 40 k-points) to 51 s (bands at 181 k-points) on 16 vCPUs (Intel Xeon), summing to 96 s.", "r²SCAN+SOC single point with band energies, 3 runs (7 atoms, 64 k-points): from 4.0 min (bands at 189 k-points) to 5.9 min (bands at 190 k-points) on 4 vCPUs (Intel Xeon), summing to 15 min.", "BoltzTraP2, band interpolation and Boltzmann transport, 3 runs (7 atoms, 12 bands): from 23 s (857 irreducible k-points) to 29 s (452 irreducible k-points) on 4 vCPUs (AMD EPYC), summing to 80 s.", "BoltzTraP2, band interpolation and search for valleys (7 atoms, 12 bands, 295 irreducible k-points): 3 s on 4 vCPUs (AMD EPYC).", "Together these used 91 vCPU-minutes."]}}